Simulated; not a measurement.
{"formula": "Ni2VGe", "space_group": "P2_1/m", "property": "relaxed structure and formation energy", "method": {"name": "r²SCAN", "program": "dft", "known_error": "On magnetic metals in our tests, it missed measured formation enthalpies by 0.08 eV per atom and volumes by 2% on average. Its competing phases and elements may have used any of our builds. Put on one zero, their energies agreed within 0.13 meV per atom in nine of ten, but about one magnetic run in fifty ended in another state."}, "notes": ["The hull is built from a list of measured and predicted phases of these elements, in the same method. Most of those were relaxed by a learned potential and then loosely by DFT, which in a few left the potential's cell as it was.", "In our tests the cohesive energies of 22 transition metals missed by 0.4 eV per atom on average, and a compound carries its elements' errors in proportion.", "The states at the Fermi level are averaged over about 0.1 eV.", "A label such as Ni1 counts that element's sites, in the structure's order.", "r²SCAN can give a metal moments that are too large, or that the real one lacks, and can choose the wrong order."], "values": {"formation_energy_eV_per_atom": -0.237, "energy_above_hull_meV_per_atom": 95, "cohesive_energy_eV_per_atom": 4.7, "band_gap_eV": 0.0, "states_at_fermi_level_per_eV_per_atom": 0.63, "unenhanced_sommerfeld_coefficient_mJ_per_K2_per_mol_of_atoms": 1.49, "density_g_per_cm3": 8.12, "volume_Å3_per_atom": 12.32, "magnetic_order": "antiferromagnetic", "kind_of_order_is_decided_in_this_method": true, "net_moment_μB_per_formula_unit": 0.0, "dimensions_of_bonding": 3, "is_polar": false, "nearest_neighbours_Å": {"Ni–Ge": 2.33, "V–Ge": 2.53}, "neighbours": {"Ni1": "3 Ge (2 at 2.33 and 1 at 2.36 Å), 4 Ni (1 at 2.47, 2 at 2.58 and 1 at 2.64 Å) and 3 V (2 at 2.53 and 1 at 2.88 Å)", "Ni2": "2 Ge at 2.43 Å, 6 Ni at 2.47 to 2.64 Å and 4 V (1 at 2.62, 2 at 2.65 and 1 at 2.85 Å)", "V": "4 Ge (1 at 2.53, 2 at 2.57 and 1 at 2.68 Å), 7 Ni at 2.53 to 2.88 Å and 2 V at 3.02 Å", "Ge": "5 Ni (2 at 2.33, 1 at 2.36 and 2 at 2.43 Å) and 4 V (1 at 2.53, 2 at 2.57 and 1 at 2.68 Å)"}, "shortest_distances_of_other_pairs_Å": {"Ge–Ge": 3.63}, "lowest_mixture_of_other_formulas": [{"formula": "VNiGe", "space_group": "Pnma", "share_of_atoms": 0.6, "formation_energy_eV_per_atom": -0.398, "structure_is_from": "the Materials Project"}, {"formula": "Ni3Ge", "space_group": "Pm-3m", "share_of_atoms": 0.2, "formation_energy_eV_per_atom": -0.244, "structure_is_from": "the Materials Project"}, {"formula": "VNi3", "space_group": "I4/mmm", "share_of_atoms": 0.2, "formation_energy_eV_per_atom": -0.223, "structure_is_from": "the Materials Project"}], "energy_above_that_mixture_meV_per_atom": 95}, "structure": {"cell": {"a": 5.063, "b": 3.667, "c": 5.426, "beta": 101.99}, "sites": [["Ni", "2e", 0.1124, 0.25, 0.3325], ["Ni", "2e", 0.6097, 0.25, 0.3975], ["V", "2e", 0.683, 0.25, 0.8905], ["Ge", "2e", 0.1721, 0.25, 0.7757]], "relaxed_in": "r²SCAN", "before_relaxation": {"source": "a calculated one from the Alexandria database", "space_group": "P2_1/m", "cell": {"a": 5.099, "b": 3.847, "c": 5.261, "beta": 106.31}, "sites": [["Ni", "2e", 0.1343, 0.25, 0.2937], ["Ni", "2e", 0.6366, 0.25, 0.4052], ["V", "2e", 0.651, 0.25, 0.8908], ["Ge", "2e", 0.1413, 0.25, 0.7762]]}}, "notes_on_the_results": {"notes": ["DFT reaches this structure both by itself and after a learned potential has taken the relaxation's first steps. No distortion of lower symmetry was looked for, except any that an order of spins or orbitals brings, so the crystal may be unstable against one.", "The formation energy is relative to ferromagnetic fcc Ni, bcc V and diamond Ge.", "Another structure of this formula, one built by analogy with a form of Co₂VGe, in space group Fm-3m, lies 31 meV per atom above the crystal."]}, "run_times": {"relaxation_and_ground_state": ["The learned potential PET-OMat, first guess at the structure, which DFT may not use (8 atoms): 8 s on 4 vCPUs (Intel Xeon).", "r²SCAN single point, 35 runs (8 atoms): from 7 s (350 k-points, light settings) to 43 s (336 k-points, spin-polarised, light settings) on 4 vCPUs, summing to 12 min.", "r²SCAN single point, 43 runs: from 6 s (8 atoms, 864 k-points) to 41 s (8 atoms, 840 k-points, spin-polarised) on 16 vCPUs, summing to 14 min.", "r²SCAN relaxation, 7 runs: from 12 s (8 atoms, 392 k-points, 9 steps) to 68 s (16 atoms, 200 k-points, spin-polarised, 8 steps) on 16 vCPUs (Intel Xeon), summing to 4.3 min.", "r²SCAN relaxation (8 atoms, 150 k-points, 5 steps): 17 s on 4 vCPUs (Intel Xeon).", "r²SCAN single point with band energies (8 atoms, 840 k-points, bands at 589 k-points, spin-polarised): 87 s on 16 vCPUs (Intel Xeon).", "Together these used 6.0 vCPU-hours."]}}